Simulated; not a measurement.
{"formula": "Sc8RuSn2", "space_group": "Immm", "property": "magnetic ground state among collinear orders", "method": {"name": "r²SCAN", "program": "dft", "known_error": "On metals with no moment on V to Ni or in an f shell in our tests, it told rightly whether a magnet has a net moment or is an antiferromagnet in 4 of 7, gave moments to 7 of 18 that have no magnetic order, and made weak magnets' moments several times too large. Its competing phases and elements may have used any of our builds. Put on one zero, their energies agreed within 0.13 meV per atom in nine of ten, but about one magnetic run in fifty ended in another state."}, "notes": ["The moments are spins alone, and a site's is that within a sphere whose radius is about 0.4 of its atom's shortest bond.", "A label such as Sc1 counts that element's sites, in the structure's order.", "The values with spin–orbit coupling rest on a further run, with no atom moved and the spins started along c. All the others leave it out.", "The polarisation is averaged over about 0.1 eV.", "r²SCAN can give a metal moments that are too large, or that the real one lacks, and can choose the wrong order."], "caution": "Some of these results are doubtful; see the notes after them.", "values": {"magnetic_order": "ferromagnetic", "kind_of_order_is_decided_in_this_method": true, "net_moment_μB_per_formula_unit": 4.68, "magnetisation_T": 0.22, "site_moments_μB": {"Sc1": 0.35, "Sc2": 0.63, "Sc3": 0.26, "Ru": -0.14, "Sn": -0.08}, "spin_polarisation_at_fermi_level_percent": 37, "with_spin_orbit": {"sizes_of_spin_moments_μB": {"Sc": {"from": 0.26, "to": 0.64}}, "net_spin_moment_μB_per_formula_unit": 4.72}, "without_it_on_the_same_k_points": {"sizes_of_spin_moments_μB": {"Sc": {"from": 0.26, "to": 0.64}}, "net_spin_moment_μB_per_formula_unit": 4.71}, "list_of_orders": [{"order": "parallel spins", "energy_meV_per_magnetic_atom": 0}, {"order": "spins opposed in half of the Sc2–Sc2 pairs at 4.55 Å and all of the Sc1–Sc1 pairs at 5.08 Å (0.2 to 0.5 μB on only half of the Sc)", "energy_meV_per_magnetic_atom": 9.1}, {"order": "spins opposed in half of the Sc2–Sc2 pairs at 4.55 Å (0.4 μB on only 1/4 of the Sc)", "energy_meV_per_magnetic_atom": 16.5}]}, "structure": {"cell": {"a": 5.081, "b": 6.543, "c": 14.74}, "sites": [["Sc", "4g", 0, 0.2468, 0], ["Sc", "4i", 0, 0, 0.1858], ["Sc", "8l", 0, 0.2416, 0.3714], ["Ru", "2b", 0, 0.5, 0.5], ["Sn", "4j", 0.5, 0, 0.3143]], "relaxed_in": "r²SCAN", "starting_structure": "a calculated one from the Alexandria database"}, "ground_state": {"method": "r²SCAN", "program": "dft", "energy_above_hull_meV_per_atom": 41}, "notes_on_the_results": {"notes": ["By their coarse meshes of k-points, the list's energies can be several meV off.", "This is the lowest state found from 21 collinear starts. The list's distances and energies, per magnetic atom, are from rougher runs with fewer k-points, on the structure relaxed from parallel spins. With the two compared states relaxed and with the full k-points, the best other state lies 6.1 meV per magnetic atom higher. The list leaves out further states, from +28 up. The atoms that count as magnetic here are half of the Sc."]}}